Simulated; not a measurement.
{"material": "amorphous Zn₄₄Si₃₀W₂₀In₆ oxide", "nominal_atomic_percent": {"In": 2.2, "O": 63.37, "Si": 10.99, "W": 7.33, "Zn": 16.12}, "how_its_cells_were_made": "The learned potential PET-MAD-S 1.6 cooled 6 melts of about 99 atoms (starting temperature 3100 to 4000 K) at 67 to 88 K/ps, with its pressure corrected to DFT's, to 45% of their starting temperature, and then to 300 K in a few ps. VASP, in r²SCAN+rVV10 without spin, then relaxed each glass's atoms and volume at 0 K. Springs kept the hot anions from pairing. So fast a quench leaves more disorder than a real glass has, and the composition may really crystallise or unmix.", "cell": "Number 4 of 6. One cell's values scatter about the glass's.", "atoms_in_the_cell": {"In": 2, "O": 62, "Si": 11, "W": 7, "Zn": 16}, "structure": {"method": "A learned potential's quench, last relaxed in r²SCAN+rVV10 by our DFT code.", "cubic_cell_side_angstrom": 10.983, "positions_angstrom": {"In": [[3.32, 6.08, 4.89], [5.14, 2.6, 0.27]], "O": [[7.47, 4.95, 5.15], [9.22, 6.61, 3.87], [6.11, 1.81, 5.13], [1.6, 0.88, 2.83], [10.3, 5.74, 6.18], [4.56, 1.06, 10.0], [1.1, 6.19, 8.63], [4.17, 0.56, 4.11], [4.66, 4.42, 4.72], [10.77, 3.84, 7.74], [8.89, 10.17, 10.63], [2.43, 2.3, 8.77], [2.93, 4.49, 7.39], [6.4, 3.73, 7.63], [7.16, 5.95, 1.4], [2.63, 6.98, 6.7], [10.42, 0.34, 4.7], [5.09, 7.04, 0.22], [1.49, 2.54, 6.29], [2.83, 10.43, 8.65], [5.44, 3.2, 2.36], [2.8, 10.23, 0.35], [3.59, 6.41, 9.15], [7.88, 7.78, 5.93], [9.27, 3.56, 0.89], [4.56, 4.44, 10.65], [9.1, 8.55, 8.39], [4.81, 10.58, 6.29], [1.86, 7.11, 1.04], [6.16, 5.92, 9.12], [9.58, 2.06, 9.74], [9.73, 0.87, 1.91], [2.42, 9.73, 5.13], [8.13, 10.45, 6.47], [7.23, 2.11, 0.08], [10.69, 5.36, 1.91], [0.75, 2.99, 1.86], [3.08, 1.98, 0.82], [10.59, 10.79, 7.86], [2.99, 3.12, 3.18], [10.09, 3.24, 4.84], [6.66, 0.14, 2.11], [0.32, 9.42, 2.68], [9.93, 6.66, 10.04], [3.63, 8.99, 2.62], [4.48, 7.93, 5.0], [1.85, 7.3, 4.02], [8.21, 5.83, 7.67], [8.06, 4.23, 9.67], [10.51, 8.68, 5.72], [0.22, 9.02, 10.54], [0.54, 4.31, 10.6], [5.86, 8.64, 7.76], [1.45, 4.83, 4.88], [1.01, 1.02, 10.34], [6.5, 8.49, 1.91], [9.49, 7.89, 1.41], [6.05, 9.7, 4.19], [7.52, 7.9, 10.53], [4.0, 2.13, 6.56], [3.83, 5.56, 2.67], [8.54, 9.7, 3.29]], "Si": [[2.55, 5.99, 7.97], [7.19, 4.8, 8.45], [4.82, 5.86, 10.04], [2.76, 2.84, 7.3], [6.65, 7.33, 0.81], [8.52, 2.95, 10.54], [4.31, 4.08, 3.15], [2.16, 2.25, 2.11], [7.0, 9.71, 2.88], [10.83, 4.0, 1.03], [4.74, 1.05, 5.59]], "W": [[9.54, 8.34, 10.69], [0.28, 3.91, 5.89], [3.96, 9.5, 4.29], [8.61, 6.2, 5.57], [9.58, 9.64, 7.01], [10.88, 0.19, 3.06], [2.8, 0.53, 10.09]], "Zn": [[1.38, 8.16, 5.68], [9.85, 8.41, 3.63], [3.7, 7.21, 1.7], [1.53, 9.03, 1.1], [10.17, 5.58, 8.41], [5.91, 1.49, 3.22], [8.86, 5.89, 2.03], [1.06, 6.28, 2.76], [6.11, 3.64, 5.8], [1.03, 6.26, 10.54], [0.51, 2.8, 9.3], [4.38, 9.66, 8.01], [7.2, 7.7, 8.59], [6.51, 9.31, 6.08], [8.08, 0.46, 0.83], [10.32, 0.24, 9.81]]}}, "density": {"method": "The volume that VASP's r²SCAN+rVV10 gave after the learned potential's quench.", "known_error": "It was 4% from the measured density (root mean square) in 45 oxide glasses and dense films.", "g_per_cm3": 4.84}, "thermal_conductivity": {"method": "Calculated by the harmonic theory of Allen and Feldman, in r²SCAN+rVV10 without spin, by our plane-wave PAW DFT code. That relaxed the cell's atoms again at its volume, to 0.003 eV/Å, and found its force constants by perturbation theory, at 500 eV and Γ. They were interpolated to 4×4×4 wavevectors, with the long-ranged forces of the Born charges. A mode's diffusivity sums its couplings to the others by the heat flux, and we gave that sum's delta function a Gaussian's standard deviation of 1.2 meV, which is four spacings of the lower half of the modes. The modes have Bose–Einstein statistics, and the structure is frozen at every temperature. Anharmonicity, the long free paths of sound waves, any electrons' heat and a film's interfaces are left out.", "known_error": "It usually reads low, and it failed its check on films. For about 55 bulk oxide glasses at room temperature, it gave a median 0.8 of the measured value, and 0.65 to 1.1 for eight in ten. About a quarter of those were measured as diffusivities, which we multiplied by our own heat capacities. For 19 oxide and nitride films the median was 0.8 too, but that range was 0.5 to 1.6, and it predicted the changes between one laboratory's films no better than assuming none. In–Zn and In–Ga–Zn oxides read 0.45 to 0.75, and no oxide of Hf or Zr could be checked. Other temperatures are nearly unchecked, and the cold values can be much lower still, as Si₃N₄'s was at 100 K.", "at_300_k_w_per_m_k": 0.576, "along_x_y_and_z_at_300_k_w_per_m_k": [0.57, 0.574, 0.583], "by_temperature_w_per_m_k": {"100 K": 0.348, "150 K": 0.442, "200 K": 0.502, "250 K": 0.544, "300 K": 0.576, "400 K": 0.618, "500 K": 0.644, "600 K": 0.66}}, "dielectric_response": {"method": "Perturbation theory in r²SCAN+rVV10 by our DFT code, on a shifted 2×2×2 mesh, with the ions' part from the harmonic modes at Γ. One soft mode can dominate that part in a cell.", "known_error": "These weren't themselves checked against measurements. In 356 oxide cells both constants were a median 2% above those of a method in VASP, whose static constant erred by about 25% against measured oxides. That one was 1.6 to 1.8 times too high for five of nine films with much La or Zr, and only 0.4 to 0.6 of the four highest measured constants, those of Nb₂O₅, SrTa₂O₆, LaLuO₃ and a bismuth borate.", "electronic_dielectric_constant": 3.17, "static_dielectric_constant": 9.52, "mean_born_charges_e": {"In": 3.33, "O": -1.8, "Si": 3.35, "W": 4.76, "Zn": 2.18}}, "run_times": ["r²SCAN+rVV10 relaxation, perturbation theory with a field and Allen–Feldman sums in our DFT code (98 atoms): 505 s on 16 vCPUs (AMD EPYC)."]}